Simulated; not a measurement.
{"formula": "RbTiO(PO4)", "space_group": "Pna2_1", "property": "the elastic constants, and the bulk, shear and Young's moduli", "method": {"name": "small strains, starting from the crystal as relaxed in r²SCAN+D3", "program": "our DFT code", "run_in": "r²SCAN+D3", "as_run": ["Our DFT code strained the relaxed crystal, in r²SCAN+D3."], "in_general": "The cell is strained slightly along each independent direction, its atoms are relaxed, and the elastic constants are read from the stresses, in the ground state's own method and magnetic order. The moduli are Hill's means for a dense polycrystal at 0 K. They say how a perfect crystal gives at first, and nothing of when it yields or breaks. Our DFT code, VASP or ABINIT gives the forces and stresses, and our own scripts fit the constants to them. Outside our DFT code they also relax the atoms, and they correct VASP's stress for its cutoff."}, "notes": ["Our DFT code strained the relaxed crystal, in r²SCAN+D3."], "values": {"bulk_modulus_in_GPa": 92, "shear_modulus_in_GPa": 57, "Young's_modulus_in_GPa": 141}, "structure": {"cell": {"a": 12.928, "b": 6.5, "c": 10.515}, "sites": [["Rb", "4a", 0.1064, 0.1899, 0], ["Rb", "4a", 0.1156, 0.783, 0.2479], ["Ti", "4a", 0.1284, 0.4989, 0.5672], ["Ti", "4a", 0.2466, 0.762, 0.8169], ["P", "4a", 0.0004, 0.334, 0.3126], ["P", "4a", 0.18, 0.0031, 0.5603], ["O", "4a", 0.013, 0.4802, 0.425], ["O", "4a", 0.0133, 0.5398, 0.6893], ["O", "4a", 0.0949, 0.8061, 0.8338], ["O", "4a", 0.0981, 0.2015, 0.2929], ["O", "4a", 0.1126, 0.1922, 0.5889], ["O", "4a", 0.1138, 0.8135, 0.53], ["O", "4a", 0.2207, 0.4604, 0.4307], ["O", "4a", 0.2228, 0.5507, 0.6843], ["O", "4a", 0.2485, 0.4603, 0.1745], ["O", "4a", 0.248, 0.5438, 0.9453]], "relaxed_in": "r²SCAN+D3", "starting_structure": "a measured one from the Crystallography Open Database"}, "notes_on_the_results": {"notes": ["Elastic constants in GPa (atoms relaxed under strains of about 1%, x along a and y in the plane of a and b): C₁₁ = 172, C₁₂ = 45.1, C₁₃ = 50.7, C₂₂ = 169, C₂₃ = 60.8, C₃₃ = 177, C₄₄ = 58.6, C₅₅ = 57.1, C₆₆ = 48.6.", "A polycrystal, by Hill's mean: bulk modulus 92.2 GPa, shear modulus 56.7 GPa, Young's modulus 141 GPa, Poisson's ratio 0.24."]}, "run_times": {"this_calculation": ["Our DFT code, r²SCAN+D3 relaxation in a fixed cell for the elastic constants, 7 runs (64 atoms, 24 k-points): from 34 s (1 step) to 3.3 min (7 steps) on 16 vCPUs, summing to 14 min."]}}